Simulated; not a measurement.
{"formula": "C4H4CaO6", "space_group": "C2/c", "property": "Bader charges", "method": {"name": "r²SCAN+rVV10, with Bader's analysis of the density", "program": "our DFT code", "known_error": "In our tests on over 100 crystals, our DFT code's and VASP's mean charges of an element differed by 0.01 e in the median, and by about 0.3 e at most, in perchlorates, where our DFT code's match a calculation with all the electrons."}, "notes": ["Sites are numbered by element in the order of the structure's list, and are given only where an element's atoms differ by 0.05 e or more.", "A Bader charge is not an oxidation state: in a salt it's usually smaller, and in an alloy it also counts how the atoms share the space.", "Our own script averages the atoms' charges, and gives any maximum of the density on a bond between two like atoms of a non-metal or metalloid to those atoms.", "The remaining notes are on the crystal's structure and ground state.", "The gap in r²SCAN+rVV10 is typically 20 to 30% too narrow, by our tests."], "structure": {"cell": {"a": 17.462, "b": 7.839, "c": 9.404, "beta": 121.6}, "sites": [["Ca", "8f", 0.1249, 0.2308, 0.2989], ["H", "8f", 0.0745, 0.4044, 0.8511], ["H", "8f", 0.1313, 0.1044, 0.9347], ["H", "8f", 0.1549, 0.4186, 0.6509], ["H", "8f", 0.2298, 0.2237, 0.8866], ["C", "8f", 0.0262, 0.305, 0.5317], ["C", "8f", 0.1146, 0.351, 0.6906], ["C", "8f", 0.1656, 0.1863, 0.7763], ["C", "8f", 0.1886, 0.088, 0.6638], ["O", "8f", 0.0329, 0.2305, 0.419], ["O", "8f", 0.0482, 0.3393, 0.9859], ["O", "8f", 0.1048, 0.4605, 0.7988], ["O", "8f", 0.1152, 0.0805, 0.8193], ["O", "8f", 0.1695, 0.0676, 0.1419], ["O", "8f", 0.2261, 0.1683, 0.5999]], "relaxed_in": "r²SCAN+rVV10", "starting_structure": "a measured one from the Crystallography Open Database"}, "values": {"mean_charges_e": {"Ca": 1.68, "H": 0.36, "C": 1.14, "O": -1.28}, "charges_of_unlike_sites_e": {"H1": 0.65, "H2": 0.64, "H3": 0.07, "H4": 0.07, "C1": 1.73, "C2": 0.55, "C3": 0.52, "C4": 1.74, "O1": -1.31, "O2": -1.28, "O3": -1.24, "O4": -1.21, "O5": -1.28, "O6": -1.33}, "mean_basin_volumes_Å3": {"Ca": 11.8, "H": 3.5, "C": 5.2, "O": 15.0}}, "ground_state": {"method": "r²SCAN+rVV10", "program": "our DFT code", "energy_above_hull_meV_per_atom": 133, "magnetic_order": "none"}, "run_times": {"this_property": ["Our DFT code, r²SCAN+rVV10 single point with Bader charges (60 atoms, 72 k-points): 34 s on 16 vCPUs (AMD EPYC)."]}}